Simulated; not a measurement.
{"fragment": "CH3CH(CH2)CH3", "formula": "C4H9", "abbreviations": {"CH3CH(CH2)CH3": "isobutyl, C4H9"}, "face": "θ-CuAl₂(101)", "about": "Part of a network of reactions for the thermal atomic layer deposition of CuAl2 on itself. The slab was cut from the crystal at rev-vdW-DF2's lattice (a = 6.044, c = 4.870 Å), and is 6.3 Å thick, with its lowest 42% of atoms held and Al and Cu outermost. In rev-vdW-DF2 its surface energy is 20% above that of the lowest face that was tried, (001), at chemical potentials midway between those of the film's equilibria with its two neighbouring solids. In rev-vdW-DF2's tests of this slab with Cl, CO and an adatom, a finer k-mesh than the energies' moved an energy of adsorption by up to 0.03 eV (2.5%), a wider cell (where the site was the same) by 0.01 eV (1.1%), and more held layers by 0.11 eV (10.4%), where the percentages are of those energies' mean size. By rev-vdW-DF2's static energies this ending would take up more Al even at the film's Al-poor limit, so a lone fragment here binds to a face that would probably be partly covered. The film is taken to be this form of the crystal, though it may grow in another, or be amorphous.", "method": "Plane-wave PAW DFT. rev-vdW-DF2 made the structures and vibrations, from starts that learned potentials proposed, and r²SCAN+rVV10, optB88-vdW and RPBE are single points on those structures. optB88-vdW is close kin to rev-vdW-DF2, so their agreement shows little, and RPBE has no dispersion, so it binds large fragments too weakly. A star marks what is adsorbed. Each fragment is alone in its cell on a clean face, where a film that grows is crowded and rough. Energies are electronic, with no zero-point energy unless they say so. The slab is Al48Cu24, with its lowest 30 atoms held, in a cell of 1.41 nm² by 25 Å, with a dipole correction. Its k-mesh is 2×2 shifted for structures and 3×3 shifted for energies, which are extrapolated from a Gaussian smearing of 0.2 eV. Each energy had a search for lower electronic states. rev-vdW-DF2's also tested for a magnet, and the other methods have spin only where it found one. Free molecules and solids were relaxed in rev-vdW-DF2 too, in cells and meshes of their own, and each method has one cutoff for them and the slab. Atoms count as bonded within 1.22 times the sum of their covalent radii plus 0.1 Å, and hollows of different stacking aren't told apart. Wavenumbers are with the slab held still, so by the reduced mass the stretch of a bond to one of its atoms is too low, by up to about half where that atom is much the lighter.", "search": "The learned potential PET-MAD relaxed 112 starts, which were made by docking it at random sites. It then tried 64 changes to the lowest. Another learned potential relaxed 144 more starts. DFT relaxed 5 of the proposed structures.", "known_errors": ["Against 9 binding energies of H, O and small molecules on Ru, Rh and Ir, derived from measurements, the mean absolute error was 0.33 eV (29% of the mean size) in rev-vdW-DF2, 0.49 (43%) in r²SCAN+rVV10, 0.33 (29%) in optB88-vdW and 0.29 (25%) in RPBE. In rev-vdW-DF2, all of them were too strong. RPBE's error is mostly that of NH₃ and two alkanes, which it binds too weakly or not at all. In rev-vdW-DF2, 7 differences between them of over 0.2 eV (0.61 on average) were 25% off, and 100% had the right sign. So rev-vdW-DF2 missed our pass mark (0.2 eV and 25%, with differences under 50% off and 85% right in sign). Trends between faces are barely tested. No measured case had a halogen, a precursor or a large ligand, or was on Mo or a compound.", "A random 75 early fragments were searched again, about three times as hard and from another seed. In rev-vdW-DF2 that found a state over 0.1 eV lower (3% of a mean formation energy) in 6 of them, by at most 0.8 eV. The larger ones among them had had about 50 to 65 starts on PET-MAD, where later ones have 112."], "first_starts_that_became_something_else_on_PET-MAD": {"CH3C(CH2)CH3* + H*": 1}, "formation_energy_eV": {"reaction": "4 CH4(g) → CH3CH(CH2)CH3* + 3.5 H2(g)", "rev-vdW-DF2": 2.03, "r²SCAN+rVV10": 2.2, "optB88-vdW": 1.95, "RPBE": 3.09, "range": "1.14 eV, 49% of their mean size (0.25 eV without RPBE)", "signs": "agree"}, "in_rev-vdW-DF2": {"bonded": "C to 1 Al", "bonds_to_the_slab_Å": {"C1–Al(s)": [2.01]}, "own_bonds_Å": {"C1–C4": 1.54, "C4–C6": 1.53, "C4–C10": 1.53}, "bader_charge_e": -0.68, "bader_charges_e": {"C1": -0.66, "C4": 0.08, "C6": 0.02, "C10": 0.03}, "work_function_eV": {"clean": 4.6, "with_it": 4.46}, "largest_move_of_a_slab_atom_Å": 0.13, "structure_Å": "C1 0.00 0.00 1.85; H2 0.51 -0.97 2.03; H3 0.80 0.77 1.88; C4 -1.05 0.25 2.94; H5 -1.64 1.15 2.66; C6 -2.02 -0.93 3.05; H7 -2.54 -1.12 2.10; H8 -2.78 -0.76 3.83; H9 -1.47 -1.85 3.31; C10 -0.37 0.53 4.29; H11 0.23 -0.34 4.60; H12 -1.12 0.72 5.07; H13 0.29 1.40 4.23; Al(s) -0.70 0.19 -0.03"}, "run_times": ["a search for a fragment's poses with the learned potential PET-MAD (85 atoms): 759 s on 16 vCPUs (Intel Xeon).", "relaxations with a learned potential, and not DFT (85 atoms): 29 s on one shared H100.", "rev-vdW-DF2 relaxation of a slab, 6 runs (72 to 85 atoms): 53 to 509 s each on 16 vCPUs (AMD EPYC, Intel Xeon).", "rev-vdW-DF2 single point on a slab, with a search for lower electronic states, 3 runs (72 to 85 atoms): 18 to 295 s each on 16 vCPUs (AMD EPYC, Intel Xeon).", "r²SCAN+rVV10 single point on a slab, with a search for lower electronic states, 2 runs (72 to 85 atoms): 263 to 322 s each on 16 vCPUs (Intel Xeon).", "optB88-vdW single point on a slab, with a search for lower electronic states, 2 runs (72 to 85 atoms): 32 to 90 s each on 16 vCPUs (Intel Xeon).", "RPBE single point on a slab, with a search for lower electronic states, 2 runs (72 to 85 atoms): 27 to 39 s each on 16 vCPUs (AMD EPYC).", "rev-vdW-DF2 force constants of an adsorbate by finite differences in the DFT code, 3 runs (85 atoms): 301 to 666 s each on 16 vCPUs (AMD EPYC, Intel Xeon)."]}